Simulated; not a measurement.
{"formula": "Zr2ON2", "space_group": "P1", "property": "effective masses", "method": {"name": "r²SCAN without spin–orbit coupling or phonons, as the bare bands' conductivity masses, averaged over each edge's carriers at 300 K", "program": "The DFT code and BoltzTraP2 26.3.1", "known_error": "In our tests against HSE06 with spin–orbit coupling, r²SCAN's mean masses were 8% off for the electrons of 12 semiconductors and 13% off for the holes of nine, which were mostly too light."}, "notes": ["A carrier's mass is the harmonic mean over directions.", "The distance to the next band is the least at one k-point, among the states within 0.1 eV of the edge.", "Coordinates of k are in the reciprocal axes of the conventional cell.", "The remaining notes are on the crystal's structure and ground state.", "The gap in r²SCAN is typically 20 to 30% too narrow, by our tests."], "values": {"electron_mass_mₑ": 0.73, "electron_masses_by_direction_mₑ": {"at 19° from [101]": 0.66, "at 17° from [10−1]": 0.71, "at 15° from the normal to the ac plane": 0.81}, "electron_density_of_states_mass_mₑ": 0.72, "effective_density_of_conduction_states_at_300_K_per_cm3": 1.5e+19, "conduction_bottom_at": "Γ", "distance_to_the_next_conduction_band_eV": 0.67, "hole_mass_mₑ": 2.3, "hole_masses_by_direction_mₑ": {"at 16° from [1−11]": 1.4, "at 20° from the normal to the ab plane": 2.6, "at 9° from [110]": 5.1}, "hole_density_of_states_mass_mₑ": 3.8, "effective_density_of_valence_states_at_300_K_per_cm3": 1.9e+20, "valence_top_at": "near k = (0.26, 0.35, −0.33)", "distance_to_the_next_valence_band_eV": 0.06}, "structure": {"cell": {"a": 8.774, "b": 8.79, "c": 8.79, "alpha": 109.49, "beta": 109.56, "gamma": 109.32}, "sites": [["Zr", "1a", 0, 0, 0], ["Zr", "1a", 0.0025, 0.5022, 0.5137], ["Zr", "1a", 0.0417, 0.324, 0.8], ["Zr", "1a", 0.2159, 0.0271, 0.7511], ["Zr", "1a", 0.2484, 0.782, 0.0385], ["Zr", "1a", 0.258, 0.2833, 0.5302], ["Zr", "1a", 0.2815, 0.5247, 0.3217], ["Zr", "1a", 0.4671, 0.2354, 0.2854], ["Zr", "1a", 0.4917, 0.0663, 0.5678], ["Zr", "1a", 0.5105, 0.5718, 0.0826], ["Zr", "1a", 0.5362, 0.8156, 0.787], ["Zr", "1a", 0.7202, 0.0344, 0.2576], ["Zr", "1a", 0.7394, 0.2707, 0.0391], ["Zr", "1a", 0.7659, 0.7898, 0.5506], ["Zr", "1a", 0.7795, 0.5301, 0.8198], ["Zr", "1a", 0.9617, 0.7491, 0.2928], ["O", "1a", 0.025, 0.5202, 0.2633], ["O", "1a", 0.0266, 0.7916, 0.0854], ["O", "1a", 0.2931, 0.3166, 0.8093], ["O", "1a", 0.4776, 0.7675, 0.9932], ["O", "1a", 0.512, 0.8105, 0.5264], ["O", "1a", 0.5237, 0.5113, 0.3015], ["O", "1a", 0.7878, 0.2691, 0.8032], ["O", "1a", 0.9792, 0.2338, 0.5079], ["N", "1a", 0.0085, 0.5496, 0.7669], ["N", "1a", 0.2084, 0.2526, 0.2672], ["N", "1a", 0.2145, 0.0091, 0.4888], ["N", "1a", 0.2411, 0.5403, 0.0731], ["N", "1a", 0.2613, 0.0147, 0.0034], ["N", "1a", 0.2824, 0.5548, 0.5858], ["N", "1a", 0.4814, 0.0418, 0.8083], ["N", "1a", 0.4887, 0.0023, 0.3095], ["N", "1a", 0.523, 0.3221, 0.574], ["N", "1a", 0.7036, 0.5069, 0.0255], ["N", "1a", 0.7208, 0.2982, 0.2812], ["N", "1a", 0.7411, 0.7366, 0.7665], ["N", "1a", 0.7591, 0.8243, 0.3109], ["N", "1a", 0.7945, 0.0529, 0.0545], ["N", "1a", 0.9764, 0.0554, 0.7761], ["N", "1a", 0.9903, 0.7478, 0.5482]], "relaxed_in": "r²SCAN", "starting_structure": "a calculated one from the Materials Project"}, "ground_state": {"method": "r²SCAN", "program": "dft", "energy_above_hull_meV_per_atom": 0, "magnetic_order": "none"}, "run_times": {"this_property": ["r²SCAN single point with band energies, 6 runs (40 atoms, 3×3×3 k-mesh): from 16 s (bands at 1 k-point) to 3.1 min (bands at 320 k-points) on 16 vCPUs (AMD EPYC), summing to 11 min.", "BoltzTraP2, band interpolation and Boltzmann transport (40 atoms, 7 bands, 573 irreducible k-points): 5 s on 4 vCPUs (AMD EPYC).", "Together these used 2.9 vCPU-hours."]}}